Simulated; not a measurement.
{"formula": "Mg2AlSn", "space_group": "P2_1/m", "property": "relaxed structure and formation energy", "method": {"name": "r²SCAN", "program": "dft", "known_error": "On alloys and other crystals with few anions or none in our tests, it missed measured formation enthalpies by 0.05 eV per atom and volumes by 1.5% on average. Its competing phases and elements may have used any of our builds. Put on one zero, their energies agreed within 0.13 meV per atom in nine of ten, but about one magnetic run in fifty ended in another state."}, "notes": ["The values with spin–orbit coupling rest on a further run, with no atom moved. All the others leave it out.", "The hull is built from a list of measured and predicted phases of these elements, in the same method. Most of those were relaxed by a learned potential and then loosely by DFT, which in a few left the potential's cell as it was.", "The states at the Fermi level are averaged over about 0.1 eV.", "A label such as Mg1 counts that element's sites, in the structure's order.", "The formation energy is relative to hcp Mg, fcc Al and grey Sn.", "Our list of phases has no other structure of this formula, so none was compared.", "r²SCAN puts grey tin, the reference for Sn, about 0.1 eV per atom too far below white tin, the metal (against the real difference in Mehl et al., arXiv:2010.07168). So a metal's formation energy can be about 0.1 eV too high for each Sn atom, as our fit to measured intermetallics also finds, with a wide scatter. That changes its energy above the hull only where elemental Sn is a competing phase."], "values": {"formation_energy_eV_per_atom": -0.01, "energy_above_hull_meV_per_atom": 185, "cohesive_energy_eV_per_atom": 2.58, "band_gap_eV": 0.0, "states_at_fermi_level_per_eV_per_atom": 0.23, "unenhanced_sommerfeld_coefficient_mJ_per_K2_per_mol_of_atoms": 0.54, "density_g_per_cm3": 3.47, "volume_Å3_per_atom": 23.26, "magnetic_order": "none", "formation_energy_with_spin_orbit_eV_per_atom": -0.011, "band_gap_with_spin_orbit_eV": 0.0, "states_at_fermi_level_with_spin_orbit_per_eV_per_atom": 0.23, "dimensions_of_bonding": 3, "is_polar": false, "nearest_neighbours_Å": {"Al–Sn": 2.76, "Mg–Al": 2.8, "Mg–Sn": 2.87}, "neighbours": {"Mg1": "4 Al (1 at 2.80, 2 at 3.06 and 1 at 3.10 Å), 3 Sn (1 at 3.05 and 2 at 3.11 Å) and 2 Mg at 3.40 Å", "Mg2": "4 Sn (1 at 2.87, 1 at 3.02 and 2 at 3.12 Å), 3 Al (1 at 3.04 and 2 at 3.07 Å) and 2 Mg at 3.24 Å", "Al": "2 Sn at 2.76 Å and 7 Mg at 2.80 to 3.10 Å", "Sn": "2 Al at 2.76 Å and 7 Mg at 2.87 to 3.12 Å"}, "lowest_mixture_of_other_formulas": [{"formula": "Mg2Sn", "space_group": "Fm-3m", "share_of_atoms": 0.75, "formation_energy_eV_per_atom": -0.26, "structure_is_from": "the Materials Project"}, {"formula": "Al", "share_of_atoms": 0.25}], "energy_above_that_mixture_meV_per_atom": 185}, "structure": {"cell": {"a": 5.481, "b": 4.291, "c": 8.104, "beta": 102.53}, "sites": [["Mg", "2e", 0.1997, 0.25, 0.4343], ["Mg", "2e", 0.6749, 0.25, 0.9306], ["Al", "2e", 0.626, 0.25, 0.2972], ["Sn", "2e", 0.117, 0.25, 0.7946]], "relaxed_in": "r²SCAN", "before_relaxation": {"source": "a guess, made by putting other elements into a known structure and scaling its cell", "space_group": "P2_1/m", "cell": {"a": 5.832, "b": 3.896, "c": 8.488, "beta": 107.39}, "sites": [["Mg", "2e", 0.2055, 0.25, 0.4249], ["Mg", "2e", 0.7164, 0.25, 0.9334], ["Al", "2e", 0.6541, 0.25, 0.2803], ["Sn", "2e", 0.1544, 0.25, 0.7826]]}}, "notes_on_the_results": {"notes": ["DFT reaches this structure both by itself and after a learned potential has taken the relaxation's first steps. No distortion of lower symmetry was looked for, except any that an order of spins or orbitals brings, so the crystal may be unstable against one.", "No moments survive from a start with parallel spins."]}, "run_times": {"relaxation_and_ground_state": ["The learned potential PET-MAD, first guess at the structure, which DFT may not use (8 atoms): 11 s on 4 vCPUs (AMD EPYC).", "r²SCAN single point, 4 runs (8 atoms): from 9 s (196 k-points, light settings) to 16 s (196 k-points, spin-polarised, light settings) on 4 vCPUs (AMD EPYC), summing to 49 s.", "r²SCAN single point (8 atoms, 480 k-points): 8 s on 16 vCPUs (AMD EPYC).", "r²SCAN relaxation (8 atoms, 240 k-points, 8 steps): 15 s on 16 vCPUs (AMD EPYC).", "r²SCAN relaxation, 2 runs (8 atoms): 11 s (80 k-points, 3 steps) and 17 s (90 k-points, 7 steps) on 4 vCPUs (AMD EPYC).", "r²SCAN single point with band energies (8 atoms, 252 k-points, bands at 324 k-points): 9 s on 16 vCPUs (AMD EPYC).", "r²SCAN single point with density of states (8 atoms, 120 k-points, 960-point k-mesh for the density of states): 13 s on 16 vCPUs (AMD EPYC).", "r²SCAN+SOC single point with density of states (8 atoms, 120 k-points, 960-point k-mesh for the density of states): 30 s on 16 vCPUs (AMD EPYC).", "Together these used 26 vCPU-minutes."]}}